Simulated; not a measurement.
{"material": "amorphous SiO₂/largely crystalline HfO₂ with an oxide layer of 50% Sm and 50% V", "family": "dipole layers between amorphous silica and largely crystalline hafnia", "design": {"dopant": "Sm", "codopant": "V", "share": 50}, "added_cations_1e14_per_cm2": {"Sm": 3.63, "V": 3.63}, "method": "Learned potentials made this structure. NEP89 quenched the two films, and PET-MAD relaxed them, and then, with every mass set to 25 u, melted the middle of the stack at 5000 K, held it at 3200 K for 4.5 ps, cooled it to 1400 K in 9 ps and then to 100 K, and relaxed it. r²SCAN in our DFT code at 500 eV (PAW, Γ point, dipole correction) then relaxed it for up to 12 steps, towards 0.12 eV/Å. Atoms tagged 0 stayed where the potentials put them, and those tagged 2 moved as one body. The undoped stacks' and crystalline oxides' values were calculated beforehand in our DFT code, with the same PAW files. A threshold shift is the vacuum step of a blank, which is the same stack with a layer of HfO₂, less this stack's. The learned potential is poor for open 4f shells, so it melted Y in place of Sm, and only the DFT relaxation tells the two apart. There Sm is trivalent, with its 4f electrons held in the core, so their levels are left out of the gap.", "check_against_measurements": "This method missed its check: for six elements, differences between mean shifts were 0.32 V off, where 0.25 was allowed and predicting no change gives 0.44. That supports a large change's direction, and not its size. The other quantities are unchecked. No measured shift was compared for Sm. No measured shift was compared for V.", "limits": "There is no silicon channel, gate metal or fixed charge, and the layer was put at the interface by hand. The potentials have no explicit long-range electrostatics. PET-MAD's energies favour large dipoles more than r²SCAN's do, so it probably exaggerates differences between layers. The slab's free faces can set its gap. The melt's height is fixed by an assumed volume for each oxide, which the added thickness mostly repeats.", "note": "This is one small glass. Its step scatters from glass to glass by 0.6 to 1.2 V, depending on the layer, so only the mean of many is a prediction. A state's shares are as our DFT code divides it among the atoms, and another division would give other shares.", "caution": "Some of these results are doubtful; see the notes after them.", "zero_of_the_shifts": "The blank only adds HfO₂ to HfO₂, which should shift nothing, yet its vacuum step lies 0.26 ± 0.05 V from that of the stack with no layer, for an unknown cause. So the zero of these shifts is unsure by about that much, and those from the blank were mostly more negative than the measured ones. This layer's mean shift is negative from the blank and positive from the stack with no layer, so the calculation doesn't show which way it moves a threshold.", "threshold_shift_of_all_cells_V": {"mean": -0.241, "standard_error": 0.066, "cells": 127, "mean_from_the_stack_with_no_layer": 0.026}, "r2SCAN": {"vacuum_step_hafnia_less_silica_eV": -1.18, "slab_gap_eV": 2.085, "highest_filled_state_shares": {"O": 0.96, "Si": 0.0, "Hf": 0.04, "Sm": 0.0, "V": 0.0}, "lowest_empty_state_shares": {"O": 0.24, "Si": 0.0, "Hf": 0.03, "Sm": 0.0, "V": 0.73}, "threshold_shift_V": -0.516, "largest_force_left_eV_per_angstrom": 0.071, "dopants": {"Sm": {"effective_coordination_number": 5.54, "oxygen_bond_angstrom": 2.348, "share_of_its_oxygens_on_Si": 0.19, "share_of_its_oxygens_on_Hf": 0.52}, "V": {"effective_coordination_number": 3.93, "oxygen_bond_angstrom": 1.735, "share_of_its_oxygens_on_Si": 0.11, "share_of_its_oxygens_on_Hf": 0.44}}, "Si_O_Si_bridges": 45, "oxygens_on_one_Si": 6, "O_O_bonds": 0}, "structure_from_the_learned_potentials": {"cell_angstrom": [10.5, 10.5, 30.0], "elements": "O O O O O Si Si O O O O O O O Si O O Si O O O Si Si Si Si O O Si O O O Si O Si O O O O O O O Si O O O Si O Si O O Si Si O O Si O Si O O Si Si O O O Si O Si O O Si O Si O O O O Hf Hf O Hf Hf O O O O O O O O Hf O O Hf Hf O Hf O Hf Hf O O O Hf O Hf Hf O Hf O Hf O O O O Hf O Hf Hf O Hf O Hf O Hf O O O O O O O O O O O O O O O Hf Hf Hf O O O Sm Sm O O Sm V O V V O O O V O O O Sm O O O O O O", "tags": "000100001100000111100001011101001111100100100110101111101101001110011110211212212211111222212122211111211222112122121222111211122212112221212112111111111111111111111111", "positions_angstrom": [[8.595, 2.858, 5.346], [7.49, 2.323, 7.656], [4.572, 2.184, 7.94], [3.706, 9.035, 13.162], [8.938, 7.068, 8.597], [7.246, 3.088, 6.247], [4.482, 1.883, 6.351], [7.182, 4.684, 6.529], [7.816, 6.388, 20.797], [2.717, 1.099, 9.447], [0.291, 10.341, 8.01], [3.583, 8.041, 5.894], [9.866, 8.601, 6.304], [5.073, 6.066, 6.458], [10.054, 2.414, 5.948], [10.197, 4.596, 11.742], [4.382, 6.56, 13.624], [4.292, 1.623, 9.405], [2.205, 3.264, 11.396], [5.875, 2.416, 5.667], [7.478, 7.368, 6.495], [3.532, 6.531, 6.498], [8.811, 2.454, 8.578], [4.857, 8.116, 13.835], [6.568, 6.095, 7.032], [8.843, 3.494, 9.765], [2.737, 9.253, 10.756], [3.719, 3.838, 11.141], [2.935, 6.519, 8.018], [3.549, 4.935, 9.975], [10.207, 0.818, 5.61], [3.209, 9.513, 6.481], [1.744, 5.917, 12.61], [10.178, 8.74, 11.768], [10.278, 7.179, 11.424], [0.032, 1.788, 12.655], [8.927, 1.105, 9.448], [2.65, 5.409, 5.684], [6.499, 6.269, 8.653], [4.68, 2.671, 10.548], [4.184, 0.282, 6.106], [2.167, 3.931, 6.225], [1.104, 5.709, 9.853], [8.343, 9.506, 8.123], [10.048, 2.59, 7.558], [7.704, 6.73, 9.648], [2.594, 0.793, 12.627], [9.527, 10.202, 9.02], [7.94, 5.529, 10.645], [0.786, 3.398, 5.522], [4.726, 5.009, 13.918], [2.514, 9.688, 12.319], [10.05, 9.5, 10.36], [4.866, 0.097, 9.653], [0.688, 5.848, 11.426], [2.064, 4.099, 7.859], [3.301, 10.054, 9.49], [1.574, 3.171, 14.153], [1.741, 9.798, 5.886], [8.739, 4.261, 11.155], [8.673, 8.107, 7.328], [3.147, 9.31, 8.084], [3.765, 4.615, 15.178], [6.246, 8.381, 13.062], [7.594, 7.806, 12.414], [3.262, 2.797, 5.82], [2.335, 5.307, 8.93], [7.358, 7.853, 10.776], [6.918, 10.028, 17.193], [7.751, 4.831, 13.721], [8.825, 8.851, 12.662], [0.245, 10.005, 6.42], [3.966, 2.764, 24.588], [2.366, 2.532, 20.198], [3.386, 0.226, 16.28], [1.525, 2.763, 24.648], [6.095, 9.914, 19.125], [2.674, 4.513, 24.223], [9.174, 8.012, 22.634], [9.135, 7.905, 20.579], [0.086, 6.262, 23.124], [9.215, 9.768, 24.584], [2.216, 7.72, 19.289], [10.232, 3.002, 20.591], [10.378, 6.297, 20.983], [2.536, 9.836, 20.605], [7.055, 1.15, 19.13], [9.214, 2.767, 24.586], [6.773, 2.765, 24.641], [2.673, 1.013, 24.222], [6.454, 1.015, 22.823], [2.319, 2.774, 16.978], [7.92, 4.514, 24.215], [3.577, 1.154, 20.632], [1.524, 9.761, 24.647], [0.087, 2.764, 23.118], [9.177, 1.021, 22.63], [0.885, 2.982, 18.898], [1.04, 9.549, 19.247], [5.161, 9.693, 20.946], [10.012, 4.895, 18.75], [9.699, 8.509, 15.488], [2.673, 8.012, 24.224], [1.621, 0.864, 18.437], [8.893, 4.543, 16.989], [5.336, 6.265, 23.114], [6.45, 4.515, 22.824], [7.921, 8.014, 24.216], [5.057, 6.531, 20.861], [3.595, 4.407, 17.259], [3.926, 1.015, 22.636], [0.119, 5.821, 16.412], [6.774, 6.265, 24.64], [3.967, 9.767, 24.594], [6.408, 6.316, 19.334], [3.925, 8.019, 22.637], [1.016, 6.33, 18.159], [7.923, 1.015, 24.214], [1.202, 1.014, 22.832], [0.089, 9.762, 23.117], [2.065, 4.664, 18.672], [9.097, 4.685, 20.588], [10.313, 9.572, 20.838], [5.336, 2.764, 23.115], [7.724, 6.229, 17.576], [4.26, 0.425, 18.772], [7.305, 4.348, 19.706], [1.2, 4.515, 22.837], [1.526, 6.262, 24.654], [3.969, 6.265, 24.59], [7.497, 8.448, 19.381], [6.774, 9.766, 24.642], [4.639, 2.574, 17.559], [0.778, 0.266, 15.127], [9.171, 4.521, 22.631], [3.922, 4.519, 22.634], [9.215, 6.264, 24.595], [5.188, 2.448, 20.748], [1.202, 8.009, 22.835], [3.811, 8.103, 20.522], [5.335, 9.766, 23.118], [6.089, 2.951, 18.992], [8.772, 4.339, 14.913], [6.452, 8.016, 22.825], [10.217, 2.953, 17.074], [10.176, 2.156, 14.995], [3.564, 8.392, 16.863], [7.619, 2.92, 17.462], [1.936, 8.053, 14.93], [8.427, 8.315, 17.227], [0.752, 9.143, 15.553], [5.04, 8.336, 15.405], [8.046, 0.975, 17.319], [3.193, 1.313, 17.464], [7.938, 6.372, 13.183], [2.74, 6.315, 16.887], [0.972, 9.235, 12.618], [1.597, 2.262, 12.706], [5.165, 4.929, 18.396], [4.386, 4.228, 12.551], [8.349, 1.143, 15.687], [1.75, 5.83, 14.731], [7.916, 3.769, 12.476], [1.337, 8.961, 17.22], [9.361, 0.116, 17.934], [10.098, 7.866, 18.736], [6.255, 4.729, 14.346], [4.95, 8.103, 18.701]]}, "structure_after_r2SCAN": {"cell_angstrom": [10.5, 10.5, 30.0], "elements": "O O O O O Si Si O O O O O O O Si O O Si O O O Si Si Si Si O O Si O O O Si O Si O O O O O O O Si O O O Si O Si O O Si Si O O Si O Si O O Si Si O O O Si O Si O O Si O Si O O O O Hf Hf O Hf Hf O O O O O O O O Hf O O Hf Hf O Hf O Hf Hf O O O Hf O Hf Hf O Hf O Hf O O O O Hf O Hf Hf O Hf O Hf O Hf O O O O O O O O O O O O O O O Hf Hf Hf O O O Sm Sm O O Sm V O V V O O O V O O O Sm O O O O O O", "tags": "000100001100000111100001011101001111100100100110101111101101001110011110211212212211111222212122211111211222112122121222111211122212112221212112111111111111111111111111", "positions_angstrom": [[8.595, 2.858, 5.346], [7.49, 2.323, 7.656], [4.572, 2.184, 7.94], [3.607, 9.077, 13.191], [8.938, 7.068, 8.597], [7.246, 3.088, 6.247], [4.482, 1.883, 6.351], [7.182, 4.684, 6.529], [7.511, 6.501, 20.693], [2.695, 1.093, 9.417], [0.291, 10.341, 8.01], [3.583, 8.041, 5.894], [9.866, 8.601, 6.304], [5.073, 6.066, 6.458], [10.054, 2.414, 5.948], [10.169, 4.597, 11.729], [4.451, 6.592, 13.349], [4.268, 1.62, 9.397], [2.097, 3.236, 11.29], [5.875, 2.416, 5.667], [7.478, 7.368, 6.495], [3.532, 6.531, 6.498], [8.811, 2.454, 8.578], [4.797, 8.131, 13.752], [6.568, 6.095, 7.032], [8.787, 3.51, 9.754], [2.707, 9.264, 10.756], [3.624, 3.81, 11.131], [2.935, 6.519, 8.018], [3.52, 4.948, 9.997], [10.207, 0.818, 5.61], [3.209, 9.513, 6.481], [1.743, 5.931, 12.521], [10.12, 8.727, 11.744], [10.213, 7.16, 11.436], [-0.107, 1.771, 12.453], [8.943, 1.111, 9.454], [2.65, 5.409, 5.684], [6.499, 6.269, 8.653], [4.621, 2.671, 10.548], [4.184, 0.282, 6.106], [2.167, 3.931, 6.225], [1.064, 5.724, 9.803], [8.343, 9.506, 8.123], [10.048, 2.59, 7.558], [7.69, 6.76, 9.636], [2.479, 0.821, 12.598], [9.527, 10.202, 9.02], [7.967, 5.588, 10.648], [0.786, 3.398, 5.522], [4.572, 5.068, 13.855], [2.437, 9.712, 12.307], [10.038, 9.466, 10.332], [4.844, 0.101, 9.667], [0.657, 5.853, 11.373], [2.064, 4.099, 7.859], [3.284, 10.053, 9.489], [1.339, 3.203, 14.028], [1.741, 9.798, 5.886], [8.706, 4.283, 11.137], [8.673, 8.107, 7.328], [3.147, 9.31, 8.084], [3.582, 4.807, 15.129], [6.178, 8.565, 13.024], [7.478, 7.899, 12.362], [3.262, 2.797, 5.82], [2.335, 5.307, 8.93], [7.27, 7.893, 10.728], [6.474, 10.123, 17.044], [7.567, 4.906, 13.655], [8.755, 8.882, 12.604], [0.245, 10.005, 6.42], [3.647, 2.887, 24.484], [2.097, 2.531, 19.962], [3.056, 0.375, 16.128], [1.206, 2.887, 24.545], [5.775, 10.006, 18.999], [2.355, 4.636, 24.119], [8.855, 8.136, 22.53], [8.812, 8.032, 20.467], [-0.233, 6.385, 23.02], [8.896, 9.891, 24.481], [1.913, 7.814, 19.204], [9.964, 3.123, 20.534], [10.066, 6.42, 20.864], [2.217, 9.93, 20.514], [6.703, 1.243, 18.989], [8.895, 2.89, 24.483], [6.454, 2.888, 24.538], [2.354, 1.136, 24.118], [6.135, 1.138, 22.72], [2.003, 2.887, 16.818], [7.601, 4.638, 24.112], [3.315, 1.204, 20.519], [1.206, 9.884, 24.543], [-0.232, 2.888, 23.014], [8.858, 1.144, 22.527], [0.545, 3.063, 18.804], [0.741, 9.628, 19.154], [4.837, 9.823, 20.833], [9.692, 4.96, 18.672], [9.466, 8.527, 15.287], [2.354, 8.135, 24.12], [1.221, 0.93, 18.248], [8.589, 4.634, 16.923], [5.017, 6.388, 23.01], [6.131, 4.638, 22.721], [7.602, 8.137, 24.112], [4.741, 6.625, 20.795], [3.287, 4.495, 17.212], [3.607, 1.138, 22.533], [-0.251, 5.96, 16.398], [6.455, 6.389, 24.536], [3.648, 9.89, 24.49], [6.086, 6.41, 19.261], [3.606, 8.142, 22.534], [0.696, 6.42, 18.122], [7.604, 1.138, 24.11], [0.883, 1.137, 22.729], [-0.23, 9.886, 23.014], [1.737, 4.729, 18.599], [8.789, 4.799, 20.506], [9.994, 9.694, 20.72], [5.017, 2.888, 23.012], [7.375, 6.274, 17.506], [3.872, 0.389, 18.611], [7.006, 4.426, 19.645], [0.881, 4.639, 22.733], [1.208, 6.386, 24.551], [3.65, 6.388, 24.487], [7.198, 8.584, 19.27], [6.456, 9.889, 24.538], [4.27, 2.642, 17.552], [0.493, 0.3, 14.996], [8.852, 4.644, 22.528], [3.604, 4.642, 22.53], [8.896, 6.387, 24.492], [4.885, 2.532, 20.645], [0.883, 8.132, 22.732], [3.509, 8.202, 20.433], [5.016, 9.889, 23.015], [5.776, 3.066, 18.91], [8.605, 4.462, 14.837], [6.133, 8.139, 22.722], [9.898, 3.032, 16.972], [9.814, 2.198, 14.82], [3.325, 8.515, 16.756], [7.261, 3.027, 17.33], [1.722, 8.09, 14.848], [8.06, 8.389, 17.009], [0.503, 9.174, 15.422], [4.933, 8.196, 15.345], [7.601, 1.093, 17.12], [2.813, 1.407, 17.354], [7.734, 6.455, 13.149], [2.393, 6.381, 16.845], [0.9, 9.239, 12.59], [1.442, 2.265, 12.603], [4.849, 5.011, 18.339], [4.205, 4.157, 12.58], [7.854, 1.264, 15.476], [1.398, 5.796, 14.688], [7.836, 3.822, 12.442], [1.006, 9.038, 17.105], [8.931, 0.241, 17.667], [9.78, 7.982, 18.638], [6.092, 4.721, 14.293], [4.682, 8.133, 18.648]]}, "notes_on_the_results": {"known_limit": "Where our DFT code holds a lanthanide's 4f shell in the core, it uses pslibrary's PAW files with an added f projector. That projector was set by agreement with VASP, so a repeat in VASP isn't wholly independent. "}, "run_times": ["melt and quench of 2 cells with the learned potential PET-MAD, 64 runs (168 atoms): 2,203 to 5,305 s each on 4 vCPUs (AMD EPYC, Intel Xeon).", "r²SCAN relaxation in our DFT code, 128 runs (168 atoms): 153 to 782 s each on 16 vCPUs (AMD EPYC, Intel Xeon).", "HSE06 single point in our DFT code, 4 runs (168 atoms): 536 to 917 s each on 16 vCPUs (AMD EPYC)."]}